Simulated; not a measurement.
{"formula": "Nd4N2Te3", "space_group": "Pnma", "property": "Bader charges", "method": {"name": "r²SCAN+rVV10, with Bader's analysis of the density", "program": "our DFT code", "known_error": "In our tests on ten compounds of lanthanides with 4f in the core, our DFT code's charge on the lanthanide was 0.03 to 0.08 e higher than VASP's, and no other element's differed by more."}, "notes": ["Sites are numbered by element in the order of the structure's list, and are given only where an element's atoms differ by 0.05 e or more.", "A Bader charge is not an oxidation state: in a salt it's usually smaller, and in an alloy it also counts how the atoms share the space.", "Our own script averages the atoms' charges, and gives any maximum of the density on a bond between two like atoms of a non-metal or metalloid to those atoms.", "The values leave out spin–orbit coupling.", "The remaining notes are on the crystal's structure and ground state.", "Nd is calculated as trivalent, with its 4f electrons held in the core, so their moment and levels are left out. Its PAW file is pslibrary's, regenerated with an added f projector that was set by agreement with VASP.", "Without spin–orbit coupling, a narrow gap in r²SCAN+rVV10 of a compound of Sb, Te, Hg or Tl can be too wide as well as too narrow.", "The ground state's values with spin–orbit coupling are our DFT code's without it, plus the changes that VASP finds in r²SCAN, since our DFT code can't add it with our PAW files that hold 4f electrons in the core."], "caution": "The crystal's structure or ground state is in some doubt; see the notes after the results.", "structure": {"cell": {"a": 7.368, "b": 11.729, "c": 11.341}, "sites": [["Nd", "4c", 0.0916, 0.25, 0.1592], ["Nd", "4c", 0.2281, 0.25, 0.5308], ["Nd", "8d", 0.1462, 0.0496, 0.89], ["N", "8d", 0.0532, 0.622, 0.9674], ["Te", "4c", 0.4158, 0.25, 0.775], ["Te", "8d", 0.0657, 0.5792, 0.6357]], "relaxed_in": "r²SCAN+rVV10", "starting_structure": "a calculated one from the Materials Project"}, "values": {"mean_charges_e": {"Nd": 1.82, "N": -1.73, "Te": -1.28}, "charges_of_unlike_sites_e": {"Nd1": 1.77, "Nd2": 1.82, "Nd3": 1.85}, "mean_basin_volumes_Å3": {"Nd": 20.7, "N": 16.9, "Te": 42.8}}, "ground_state": {"method": "r²SCAN+rVV10", "program": "our DFT code", "energy_above_hull_meV_per_atom": 0, "magnetic_order_without_4f_moments": "none"}, "notes_on_the_results": {"notes": ["The remaining notes are on the crystal's structure and ground state.", "Learned potentials relaxed some other structures of this formula and put them higher, and DFT didn't calculate them, so one may still be lower."]}, "run_times": {"this_property": ["Our DFT code, r²SCAN+rVV10 single point with Bader charges (36 atoms, 54 k-points): 45 s on 16 vCPUs (AMD EPYC)."]}}